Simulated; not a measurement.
{"formula": "BaFeAl4", "space_group": "Pmma", "property": "magnetic ground state among collinear orders", "method": {"name": "r²SCAN", "program": "dft", "known_error": "On metals of V to Ni other than oxides and halides in our tests, it told rightly whether a magnet has a net moment or is an antiferromagnet in 82 of 96, made strong magnets' net moments 14% too large on average, and gave moments to 13 of 22 that have no magnetic order. Its competing phases and elements may have used any of our builds. Put on one zero, their energies agreed within 0.13 meV per atom in nine of ten, but about one magnetic run in fifty ended in another state."}, "notes": ["The moments are spins alone, and a site's is that within a sphere whose radius is about 0.4 of its atom's shortest bond.", "A label such as Al1 counts that element's sites, in the structure's order.", "r²SCAN puts the magnetic metals Cr, Fe and Co too low in energy beside many of their compounds, so one that has been made can seem unstable, most of all where that element is among its competing phases.", "Plain r²SCAN's moments in the antiferromagnetic metals that we tested were about right where the measured ones are large, but 1 to 2 μB too high where those are about 2 μB or less. Plain r²SCAN also gives moments, small or large, to many metals that have no magnetic order."], "caution": "Some of these results are doubtful; see the notes after them.", "values": {"magnetic_order": "antiferromagnetic", "kind_of_order_is_decided_in_this_method": true, "net_moment_μB_per_formula_unit": 0.0, "site_moments_μB": {"Fe": [1.9, -1.9], "Al1": [0.04, -0.04]}, "list_of_orders": [{"order": "the ground state's order (spins opposed in all of the Fe–Fe pairs at 4.07 Å, none at 4.66 Å and none at 6.69 Å)", "energy_meV_per_magnetic_atom": -34}, {"order": "spins opposed in all of the Fe–Fe pairs at 4.07 Å, none at 4.66 Å and all at 6.69 Å", "energy_meV_per_magnetic_atom": -13.2}, {"order": "spins opposed in all of the Fe–Fe pairs at 4.07 Å, half at 4.66 Å and half at 6.69 Å", "energy_meV_per_magnetic_atom": -1.6}, {"order": "parallel spins", "energy_meV_per_magnetic_atom": 0}]}, "structure": {"cell": {"a": 7.934, "b": 4.026, "c": 7.947}, "sites": [["Ba", "2e", 0.25, 0, 0.4032], ["Fe", "2e", 0.25, 0, 0.8413], ["Al", "2a", 0, 0, 0], ["Al", "2f", 0.25, 0.5, 0.0531], ["Al", "4j", 0.0742, 0.5, 0.7584]], "relaxed_in": "r²SCAN", "starting_structure": "a calculated one from the Alexandria database"}, "ground_state": {"method": "r²SCAN", "program": "dft", "energy_above_hull_meV_per_atom": 59}, "notes_on_the_results": {"notes": ["By their coarse meshes of k-points, the list's energies can be several meV off.", "Spins are opposed in all of the Fe–Fe pairs at 4.03 Å and in none at 4.70 Å. The spins form alternating (010) layers, 4.0 Å apart.", "This is the lowest state found from 16 collinear starts. The list's distances and energies, per Fe, are from rougher runs with fewer k-points, on the structure relaxed from parallel spins. With the two compared states relaxed and with the full k-points, this state lies 43 meV per Fe below parallel spins. The list leaves out further states, from +5.9 up."]}}